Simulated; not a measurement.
{"formula": "Pb3Fe2F12", "space_group": "P-1", "property": "orbital make-up of the electronic states", "method": {"name": "r²SCAN+U (U = 2.5 eV on Fe), with Löwdin's projections of the states", "program": "our DFT code", "known_error": "In our tests on eleven compounds of Cr to Ni, VASP's U, which acts on other orbitals than our DFT code's, gave the d states 1 to 9 points more of the valence edge, in one made the lowest empty state another band's, and moved the d states' centre up by up to 0.4 eV and the anion's p down by up to 0.6 in the five where those were compared, while another choice of orbitals often changes a share by 10 to 60% of itself."}, "notes": ["Our DFT code projects the states on free atoms' orbitals, made orthogonal by Löwdin's method, and our own script averages over energy, so counts and shares are approximate.", "A shell's centre is the mean energy of the middle 80% of its filled states, over all its element's atoms, and its marks are the means around their 10% and 90% points. Its count includes its share of the bonds, so a formally empty shell has one too.", "What a shell has below the lowest energy that is counted, as in the 2s bands of N, O and F, is left out, so its count can be short.", "Energies are from the valence-band top, and states are counted down to −12 eV, or −17 for Pb 6s. A shell may have gaps between its marks, so its centre is a mean and needn't be a level. Weight in a distant band can pull a mark far out, and the centre too.", "The U lowers the filled states of the shell that it acts on and raises the empty ones, so these figures depend on its size.", "The shares of the highest filled and the lowest empty state are means over any states that are degenerate with them. Those within 0.3 eV can differ, since a flatter band nearby can outweigh that state.", "The rest of the states lies in shells that aren't named, such as most elements' outer s, or in no orbital, as between the atoms. Most metals' empty p shells aren't projected on, so their neighbours' counts and shares take in part of that weight.", "These states are calculated without spin–orbit coupling, which would split Pb 6p.", "The remaining notes are on the crystal's structure and ground state.", "In our tests on five chlorides and bromides, the gap in r²SCAN with a U was up to 1.5 eV too narrow. We have tested no fluoride, whose gap may be several eV too narrow.", "r²SCAN+U can choose the wrong magnetic order, or give one to a crystal that really has none."], "structure": {"cell": {"a": 7.387, "b": 7.597, "c": 9.84, "alpha": 110.18, "beta": 107.99, "gamma": 95.76}, "sites": [["Pb", "2i", 0.0897, 0.2381, 0.4715], ["Pb", "2i", 0.2695, 0.2181, 0.8831], ["Pb", "2i", 0.3112, 0.6796, 0.2997], ["Fe", "2i", 0.1672, 0.7331, 0.9319], ["Fe", "2i", 0.4953, 0.7935, 0.7085], ["F", "2i", 0.0157, 0.7076, 0.0518], ["F", "2i", 0.0126, 0.8901, 0.358], ["F", "2i", 0.0191, 0.5092, 0.7481], ["F", "2i", 0.0564, 0.8996, 0.8414], ["F", "2i", 0.3024, 0.9363, 0.6574], ["F", "2i", 0.3213, 0.5773, 0.5257], ["F", "2i", 0.3233, 0.3508, 0.2232], ["F", "2i", 0.3246, 0.5817, 0.028], ["F", "2i", 0.3436, 0.9618, 0.1192], ["F", "2i", 0.3574, 0.3264, 0.7055], ["F", "2i", 0.3784, 0.144, 0.42], ["F", "2i", 0.379, 0.7563, 0.8522]], "relaxed_in": "r²SCAN+U (U = 2.5 eV on Fe)", "starting_structure": "a calculated one from the Materials Project"}, "values": {"filled_shells": {"Pb 6s": {"electrons_per_atom": 1.9, "centre_eV": -4.03, "lower_mark_eV": -6.5, "upper_mark_eV": -0.2}, "Pb 6p": {"electrons_per_atom": 0.7, "centre_eV": -2.97, "lower_mark_eV": -4.3, "upper_mark_eV": -1.0}, "Fe 3d": {"electrons_per_atom": 5.5, "centre_eV": -5.46, "lower_mark_eV": -6.8, "upper_mark_eV": -1.6}, "F 2p": {"electrons_per_atom": 5.6, "centre_eV": -2.53, "lower_mark_eV": -4.8, "upper_mark_eV": -1.1}}, "shares_within_0.3_eV_of_the_valence_band_top_percent": {"F 2p": 60, "Pb 6s": 31, "Fe 3d": 4, "Pb 6p": 4, "the rest": 1}, "shares_within_0.3_eV_of_the_conduction_band_bottom_percent": {"Fe 3d": 91, "F 2p": 7, "Pb 6p": 1}, "shares_of_the_highest_filled_state_percent": {"F 2p": 60, "Pb 6s": 30, "Fe 3d": 6, "Pb 6p": 4, "the rest": 1}, "shares_of_the_lowest_empty_state_percent": {"Fe 3d": 92, "F 2p": 6, "Pb 6p": 1}}, "ground_state": {"method": "r²SCAN+U", "program": "our DFT code", "energy_above_hull_meV_per_atom": 0, "magnetic_order": "ferrimagnetic"}, "notes_on_the_results": {"notes": ["The remaining notes are on the crystal's structure and ground state.", "Its opposed Fe moments are equal, as in an antiferromagnet, and it counts as ferrimagnetic only because no symmetry relates their sites."]}, "run_times": {"this_property": ["Our DFT code, r²SCAN+U single point with density of states (34 atoms, 48 k-points, 448-point k-mesh for the density of states, spin-polarised): 5.2 min on 16 vCPUs (AMD EPYC)."]}}